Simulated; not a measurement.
{"formula": "MgAg9In2", "space_group": "P4/mmm", "property": "relaxed structure and formation energy", "method": {"name": "r²SCAN", "program": "dft", "known_error": "On alloys and other crystals with few anions or none in our tests, it missed measured formation enthalpies by 0.05 eV per atom and volumes by 1.5% on average. Its competing phases and elements may have used any of our builds. Put on one zero, their energies agreed within 0.13 meV per atom in nine of ten, but about one magnetic run in fifty ended in another state."}, "notes": ["A learned potential took the relaxation's first steps, and DFT finished it. No distortion of lower symmetry was looked for, except any that an order of spins or orbitals brings, so the crystal may be unstable against one.", "The hull is built from a list of measured and predicted phases of these elements, in the same method. Most of those were relaxed by a learned potential and then loosely by DFT, which in a few left the potential's cell as it was.", "In our tests the cohesive energies of 22 transition metals missed by 0.4 eV per atom on average, and a compound carries its elements' errors in proportion.", "The states at the Fermi level are averaged over about 0.1 eV.", "A label such as Ag1 counts that element's sites, in the structure's order.", "The formation energy is relative to hcp Mg, fcc Ag and tetragonal In.", "Our list of phases has no other structure of this formula, so none was compared."], "values": {"formation_energy_eV_per_atom": -0.072, "energy_above_hull_meV_per_atom": 7, "cohesive_energy_eV_per_atom": 2.77, "band_gap_eV": 0.0, "states_at_fermi_level_per_eV_per_atom": 0.26, "unenhanced_sommerfeld_coefficient_mJ_per_K2_per_mol_of_atoms": 0.61, "density_g_per_cm3": 9.39, "volume_Å3_per_atom": 18.06, "magnetic_order": "none", "dimensions_of_bonding": 3, "is_polar": false, "nearest_neighbours_Å": {"Ag–Ag": 2.9, "Mg–Ag": 2.9, "Ag–In": 2.95}, "neighbours": {"Mg": "12 Ag (8 at 2.90 and 4 at 2.97 Å) [cuboctahedron]", "Ag1": "8 Ag at 2.90 Å and 4 Mg at 2.97 Å [cuboctahedron]", "Ag2": "4 In at 2.95 Å and 8 Ag (4 at 2.95 and 4 at 2.97 Å) [cuboctahedron]", "Ag3": "8 Ag at 2.95 Å and 4 In at 2.97 Å [cuboctahedron]", "Ag4": "2 Mg at 2.90 Å, 8 Ag (2 at 2.90, 2 at 2.95 and 4 at 2.97 Å) and 2 In at 2.96 Å [cuboctahedron]", "In": "12 Ag (4 at 2.95, 4 at 2.96 and 4 at 2.97 Å) [cuboctahedron]"}, "lowest_mixture_of_other_formulas": [{"formula": "Ag3In", "space_group": "Pmmn", "share_of_atoms": 0.667, "formation_energy_eV_per_atom": -0.054, "structure_is_by_analogy": true}, {"formula": "MgAg3", "space_group": "Cmcm", "share_of_atoms": 0.333, "formation_energy_eV_per_atom": -0.13, "structure_is_by_analogy": true}], "energy_above_that_mixture_meV_per_atom": 7}, "structure": {"cell": {"a": 4.194, "c": 12.316}, "sites": [["Mg", "1a", 0, 0, 0], ["Ag", "1c", 0.5, 0.5, 0], ["Ag", "2e", 0, 0.5, 0.5], ["Ag", "2h", 0.5, 0.5, 0.3311], ["Ag", "4i", 0, 0.5, 0.1625], ["In", "2g", 0, 0, 0.3316]], "relaxed_in": "r²SCAN", "before_relaxation": {"source": "a calculated one from the Alexandria database", "space_group": "P4/mmm", "cell": {"a": 4.197, "c": 12.686}, "sites": [["Mg", "1a", 0, 0, 0], ["Ag", "1c", 0.5, 0.5, 0], ["Ag", "2e", 0, 0.5, 0.5], ["Ag", "2h", 0.5, 0.5, 0.3317], ["Ag", "4i", 0, 0.5, 0.1617], ["In", "2g", 0, 0, 0.3317]]}}, "notes_on_the_results": {"notes": ["The relaxed crystal is itself among the listed phases, one from Alexandria.", "No lower state came from starting with parallel spins."]}, "run_times": {"relaxation_and_ground_state": ["The learned potential PET-MAD, first guess at the structure, which DFT may not use (12 atoms): 10 s on 4 vCPUs (Intel Xeon).", "r²SCAN single point, 5 runs (12 atoms): from 8 s (50 k-points, spin-polarised) to 15 s (392 k-points) on 4 vCPUs (AMD EPYC), summing to 55 s.", "r²SCAN relaxation, 2 runs (12 atoms): 4 s (243 k-points, 5 steps) and 16 s (392 k-points, 6 steps) on 16 vCPUs (AMD EPYC).", "r²SCAN single point with band energies (12 atoms, 196 k-points, bands at 121 k-points): 13 s on 16 vCPUs (AMD EPYC).", "Together these used 13 vCPU-minutes."]}}